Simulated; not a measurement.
{"material": "Nb(110) on Al-ended LiAlO₂(101) (γ-LiAlO₂ structure)", "family": "metal films on oxides and halides", "design": {"metal": "Nb(110)", "substrate": "LiAlO2(101):Al"}, "interface": "Nb(110) on Al-ended LiAlO₂(101) (γ-LiAlO₂ structure)", "metal_structure": "bcc", "model": "A clean film on a clean face, at 0 K. It is strained to a common cell with at least six of its atoms to a layer, and never to a smaller one or a multiple of that, even where the two lattices match, so it usually meets the face at many different sites. The work of adhesion is the work to part them, or twice the metal's surface energy if that is less. The contact angle follows from it by the Young–Dupré equation.", "method": "r²SCAN+rVV10 with PAW at 450 eV, in the DFT code. The learned potential PET-MAD searched for the face's reconstruction and the film's placing, and DFT relaxed the lowest that it found, with the ceramic's lower half held and the film's outer layers rigid. There is no dipole correction. Each material's crystal and surface energy, and an insulator's band edges, were calculated once beforehand, and aren't among this design's timed runs.", "check_against_measurements": {"summary": "The work of adhesion was compared with published wetting, mostly read at second hand (Harding 1970, Ogino 1973, Li 1992, Gladkikh 2015, and others). Nearly all is of liquid drops, whose works were divided by 0.78, the median ratio of the liquids' measured tensions to the calculated surface energies. On 46 pairs, changes were 0.73 J/m² off, against 0.84 for predicting none, but changes of substrate alone were no better than predicting none, and Fe, Co and Ni on silica came out about 1 J/m² too low. So the least change is supported only for a change of metal. A single contact angle, fitted to all pairs, does better, at 0.60. Pairs that reacted in the laboratory were left out, though some are allowed here, such as Ti on MgO. The angle was not scored, and the height and the barrier are unchecked. Three pairs that were found later, on Y₂O₃ and BaTiO₃, were missed by 0.4 to 0.6 J/m², and leave those figures nearly as they are. Only 16 of the listed crystals were compared, so the rest are unchecked, as are films of Sb, Bi and compounds.", "properties": {"work of adhesion": {"bar": "missed, with an error in a change of 0.73 J/m² where at most 0.45 was allowed, and 73% of signs right where 80% were needed", "least_change_taken_as_resolved": "0.8 J/m²"}}, "failed": {"a work of adhesion's change between two substrates": "an error in a change of 0.68 J/m², against a bar of 0.45 and 0.60 for predicting no change"}}, "warnings": ["This face's ending names its highest atoms, or an ionic crystal's highest cation, which needn't make up its whole outer plane."], "work_of_adhesion_J_per_m2": 2.09, "work_to_part_J_per_m2": 2.09, "work_to_part_before_sides_relax_J_per_m2": 3.45, "work_to_part_by_PET_MAD_J_per_m2": 1.68, "given_back_as_sides_relax_J_per_m2": {"film": 0.3, "ceramic": 1.06}, "contact_angle_degrees": 99, "metal_surface_energy_J_per_m2": 2.48, "ceramic_surface_energy_mean_of_both_faces_J_per_m2": 1.73, "first_layer_above_highest_ceramic_atom_angstrom": 1.79, "first_layer_to_nearest_ceramic_atom": {"Nb–O": {"least_angstrom": 2.05, "mean_angstrom": 2.74, "film_atoms": 11, "film_atoms_near_the_least": 6, "near_means_within_angstrom": 0.35}, "Nb–Al": {"least_angstrom": 2.7, "mean_angstrom": 2.92, "film_atoms": 11, "film_atoms_near_the_least": 8, "near_means_within_angstrom": 0.35}, "Nb–Li": {"least_angstrom": 4.04, "mean_angstrom": 4.67, "film_atoms": 11, "film_atoms_near_the_least": 2, "near_means_within_angstrom": 0.35}}, "in_the_top_angstrom_of_a_cell_of_the_bare_face": "3 O and 1 Al", "area_angstrom2": 83.1, "film_principal_strains": [0.0456, -0.059], "angle_as_laid_between_film_shortest_in_plane_bond_and_face_shortest_repeat_degrees": 32.2, "k_mesh": [5, 2, 1], "electron_barrier_with_HSE06_edges_eV": 2.7, "ceramic_HSE06_gap_on_its_mesh_eV": 6.59, "barrier_range_over_the_middle_atoms_eV": 0.73, "barrier_definition": "The bulk's HSE06 conduction edge, lined up on the electrostatic potential at the slab's middle atoms, less the slab's r²SCAN+rVV10 Fermi level. The range is the span of those atoms' line-ups. That span is between single sites of a thin, relaxed slab, and isn't the mean's error. In 173 test designs the innermost atoms alone moved the mean by at most about 0.25 eV.", "bulk_HSE06_and_r2SCAN_edges_seconds_on_16_CPUs": 29, "crystals": ["LiAlO₂ is indexed in P41212, with a = 5.143 Å, c = 6.233 Å, as DFT relaxed it. It started from the Crystallography Open Database's entry 4002659, which PET-MAD relaxed first."], "structure_relaxed_by_PET_MAD": {"cell_angstrom": [[0.0, -5.143, 0.0], [16.161, 0.0, 0.0], [0.0, 0.0, 31.662]], "elements": ["O", "O", "Al", "Al", "O", "O", "O", "O", "Al", "Al", "Al", "Al", "O", "O", "O", "O", "Al", "Al", "O", "O", "Li", "Li", "O", "O", "Li", "Li", "Li", "Li", "O", "O", "Li", "Li", "O", "O", "Al", "Al", "O", "O", "O", "O", "Al", "Al", "Al", "Al", "O", "O", "O", "O", "Al", "Al", "O", "O", "Li", "Li", "O", "O", "Li", "Li", "Li", "Li", "O", "O", "Li", "Li", "O", "O", "Al", "Al", "O", "O", "O", "O", "Al", "Al", "Al", "Al", "O", "O", "O", "O", "Al", "Al", "O", "O", "Li", "Li", "O", "O", "Li", "Li", "Li", "Li", "O", "O", "Li", "Li", "Nb", "Nb", "Nb", "Nb", "Nb", "Nb", "Nb", "Nb", "Nb", "Nb", "Nb", "Nb", "Nb", "Nb", "Nb", "Nb", "Nb", "Nb", "Nb", "Nb", "Nb", "Nb", "Nb", "Nb", "Nb", "Nb", "Nb", "Nb", "Nb", "Nb", "Nb", "Nb", "Nb", "Nb", "Nb", "Nb", "Nb", "Nb", "Nb", "Nb", "Nb", "Nb", "Nb", "Nb"], "positions_angstrom": [[10.967, -1.7, 16.998], [3.073, -1.51, 17.283], [9.327, -1.064, 16.825], [1.419, -0.776, 16.978], [9.459, -4.446, 16.748], [1.684, -4.164, 16.713], [13.718, -0.98, 16.578], [5.72, -0.641, 16.66], [14.032, -4.318, 16.557], [6.045, -4.043, 16.424], [12.322, -1.861, 15.892], [4.331, -1.548, 16.017], [12.676, -3.552, 15.779], [4.69, -3.215, 15.766], [8.666, -1.815, 15.434], [0.769, -1.627, 15.588], [8.819, -3.569, 15.346], [0.763, -3.39, 15.414], [15.33, -4.124, 15.333], [7.201, -4.152, 15.098], [15.278, -0.935, 14.948], [7.084, -0.941, 14.911], [11.799, -1.152, 14.388], [3.73, -0.942, 14.491], [11.616, -4.305, 14.433], [3.556, -4.087, 14.466], [10.01, -1.694, 13.858], [1.956, -1.559, 13.927], [9.852, -3.727, 13.943], [1.72, -3.592, 13.947], [14.411, -3.536, 13.541], [6.342, -3.515, 13.459], [14.442, -1.485, 13.299], [6.325, -1.488, 13.264], [12.816, -0.909, 12.969], [4.704, -0.869, 13.006], [12.796, -4.302, 12.78], [4.716, -4.269, 12.782], [9.04, -0.878, 12.423], [0.955, -0.836, 12.458], [9.244, -4.269, 12.383], [1.164, -4.225, 12.399], [15.638, -1.669, 11.997], [7.543, -1.682, 11.99], [15.827, -3.422, 11.982], [7.756, -3.434, 11.981], [12.091, -1.719, 11.602], [3.978, -1.717, 11.654], [12.084, -3.472, 11.402], [4.003, -3.472, 11.402], [10.462, -4.076, 11.124], [2.381, -4.076, 11.124], [10.429, -0.959, 10.96], [2.348, -0.959, 10.96], [15.07, -1.081, 10.438], [6.989, -1.081, 10.438], [14.923, -4.16, 10.406], [6.842, -4.16, 10.406], [13.261, -1.602, 9.969], [5.18, -1.602, 9.969], [13.114, -3.651, 9.987], [5.033, -3.651, 9.987], [9.677, -3.51, 9.478], [1.597, -3.51, 9.478], [9.645, -1.52, 9.306], [1.565, -1.52, 9.306], [16.112, -0.891, 9.026], [8.032, -0.891, 9.026], [16.133, -4.273, 8.824], [8.052, -4.273, 8.824], [12.321, -0.852, 8.418], [4.24, -0.852, 8.418], [12.592, -4.228, 8.41], [4.511, -4.228, 8.41], [10.822, -1.69, 7.976], [2.741, -1.69, 7.976], [11.09, -3.438, 7.983], [3.009, -3.438, 7.983], [15.41, -1.665, 7.586], [7.33, -1.665, 7.586], [15.48, -3.447, 7.369], [7.399, -3.447, 7.369], [13.856, -4.098, 7.212], [5.776, -4.098, 7.212], [13.758, -0.898, 7.146], [5.678, -0.898, 7.146], [10.137, -1.148, 6.477], [2.056, -1.148, 6.477], [10.128, -4.483, 6.793], [2.047, -4.483, 6.793], [9.584, -2.562, 5.5], [1.503, -2.562, 5.5], [8.494, -3.87, 6.081], [0.414, -3.87, 6.081], [8.352, -0.589, 6.254], [0.271, -0.589, 6.254], [16.501, -6.156, 19.472], [15.146, -3.728, 19.18], [13.804, -6.46, 18.731], [19.469, -5.698, 19.17], [18.016, -3.456, 18.754], [22.439, -5.273, 18.874], [21.009, -3.004, 19.118], [25.41, -4.551, 18.943], [23.931, -7.508, 19.118], [28.471, -4.11, 19.226], [26.945, -6.921, 19.046], [15.844, -7.515, 21.545], [14.362, -5.124, 21.468], [12.919, -2.744, 21.423], [18.817, -7.065, 21.436], [17.398, -4.684, 21.483], [21.768, -6.585, 21.406], [20.324, -4.238, 21.444], [24.694, -6.067, 21.421], [23.229, -3.76, 21.416], [27.613, -5.548, 21.439], [26.14, -3.242, 21.456], [16.609, -6.076, 23.832], [15.14, -3.738, 23.832], [13.67, -6.543, 23.832], [19.547, -5.608, 23.832], [18.078, -3.271, 23.832], [22.486, -5.141, 23.832], [21.016, -2.803, 23.832], [25.424, -4.673, 23.832], [23.955, -7.478, 23.832], [28.362, -4.206, 23.832], [26.893, -7.011, 23.832], [15.874, -7.478, 26.162], [14.405, -5.141, 26.162], [12.936, -2.803, 26.162], [18.813, -7.011, 26.162], [17.343, -4.673, 26.162], [21.751, -6.543, 26.162], [20.282, -4.206, 26.162], [24.69, -6.076, 26.162], [23.22, -3.738, 26.162], [27.628, -5.608, 26.162], [26.159, -3.271, 26.162]]}, "structure_relaxed_by_DFT": {"cell_angstrom": [[0.0, -5.143, 0.0], [16.161, 0.0, 0.0], [0.0, 0.0, 31.662]], "elements": ["O", "O", "Al", "Al", "O", "O", "O", "O", "Al", "Al", "Al", "Al", "O", "O", "O", "O", "Al", "Al", "O", "O", "Li", "Li", "O", "O", "Li", "Li", "Li", "Li", "O", "O", "Li", "Li", "O", "O", "Al", "Al", "O", "O", "O", "O", "Al", "Al", "Al", "Al", "O", "O", "O", "O", "Al", "Al", "O", "O", "Li", "Li", "O", "O", "Li", "Li", "Li", "Li", "O", "O", "Li", "Li", "O", "O", "Al", "Al", "O", "O", "O", "O", "Al", "Al", "Al", "Al", "O", "O", "O", "O", "Al", "Al", "O", "O", "Li", "Li", "O", "O", "Li", "Li", "Li", "Li", "O", "O", "Li", "Li", "Nb", "Nb", "Nb", "Nb", "Nb", "Nb", "Nb", "Nb", "Nb", "Nb", "Nb", "Nb", "Nb", "Nb", "Nb", "Nb", "Nb", "Nb", "Nb", "Nb", "Nb", "Nb", "Nb", "Nb", "Nb", "Nb", "Nb", "Nb", "Nb", "Nb", "Nb", "Nb", "Nb", "Nb", "Nb", "Nb", "Nb", "Nb", "Nb", "Nb", "Nb", "Nb", "Nb", "Nb"], "positions_angstrom": [[10.973, -1.604, 17.0], [3.064, -1.472, 17.235], [9.284, -1.087, 16.826], [1.403, -0.764, 16.947], [9.413, -4.459, 16.744], [1.676, -4.146, 16.69], [13.697, -0.942, 16.566], [5.724, -0.644, 16.667], [14.027, -4.278, 16.546], [6.052, -4.044, 16.407], [12.306, -1.824, 15.883], [4.337, -1.547, 16.001], [12.656, -3.516, 15.78], [4.691, -3.215, 15.757], [8.684, -1.829, 15.401], [0.765, -1.607, 15.548], [8.816, -3.584, 15.323], [0.756, -3.372, 15.393], [15.319, -4.105, 15.306], [7.2, -4.173, 15.07], [15.255, -0.917, 14.958], [7.099, -0.949, 14.887], [11.786, -1.134, 14.374], [3.732, -0.938, 14.481], [11.625, -4.289, 14.422], [3.554, -4.084, 14.462], [10.004, -1.691, 13.856], [1.951, -1.55, 13.922], [9.864, -3.739, 13.934], [1.726, -3.582, 13.935], [14.413, -3.525, 13.539], [6.335, -3.513, 13.457], [14.437, -1.481, 13.298], [6.321, -1.496, 13.256], [12.813, -0.903, 12.962], [4.705, -0.867, 12.997], [12.799, -4.295, 12.78], [4.718, -4.267, 12.78], [9.042, -0.883, 12.412], [0.958, -0.834, 12.445], [9.244, -4.274, 12.379], [1.162, -4.222, 12.395], [15.637, -1.666, 12.0], [7.544, -1.686, 11.988], [15.823, -3.42, 11.98], [7.756, -3.439, 11.977], [12.092, -1.716, 11.594], [3.98, -1.714, 11.643], [12.084, -3.472, 11.402], [4.003, -3.472, 11.402], [10.462, -4.076, 11.124], [2.381, -4.076, 11.124], [10.429, -0.959, 10.96], [2.348, -0.959, 10.96], [15.07, -1.081, 10.438], [6.989, -1.081, 10.438], [14.923, -4.16, 10.406], [6.842, -4.16, 10.406], [13.261, -1.602, 9.969], [5.18, -1.602, 9.969], [13.114, -3.651, 9.987], [5.033, -3.651, 9.987], [9.677, -3.51, 9.478], [1.597, -3.51, 9.478], [9.645, -1.52, 9.306], [1.565, -1.52, 9.306], [16.112, -0.891, 9.026], [8.032, -0.891, 9.026], [16.133, -4.273, 8.824], [8.052, -4.273, 8.824], [12.321, -0.852, 8.418], [4.24, -0.852, 8.418], [12.592, -4.228, 8.41], [4.511, -4.228, 8.41], [10.822, -1.69, 7.976], [2.741, -1.69, 7.976], [11.09, -3.438, 7.983], [3.009, -3.438, 7.983], [15.41, -1.665, 7.586], [7.33, -1.665, 7.586], [15.48, -3.447, 7.369], [7.399, -3.447, 7.369], [13.856, -4.098, 7.212], [5.776, -4.098, 7.212], [13.758, -0.898, 7.146], [5.678, -0.898, 7.146], [10.137, -1.148, 6.477], [2.056, -1.148, 6.477], [10.128, -4.483, 6.793], [2.047, -4.483, 6.793], [9.584, -2.562, 5.5], [1.503, -2.562, 5.5], [8.494, -3.87, 6.081], [0.414, -3.87, 6.081], [8.352, -0.589, 6.254], [0.271, -0.589, 6.254], [16.502, -6.229, 19.404], [15.172, -3.726, 19.143], [13.805, -6.445, 18.704], [19.51, -5.735, 19.125], [18.035, -3.507, 18.722], [22.413, -5.3, 18.874], [21.003, -3.038, 19.102], [25.399, -4.501, 18.916], [23.923, -7.519, 19.078], [28.466, -4.059, 19.158], [26.926, -6.978, 19.022], [15.856, -7.526, 21.521], [14.381, -5.134, 21.395], [12.923, -2.748, 21.362], [18.811, -7.068, 21.381], [17.375, -4.702, 21.426], [21.764, -6.614, 21.358], [20.309, -4.27, 21.426], [24.692, -6.066, 21.365], [23.223, -3.778, 21.378], [27.633, -5.534, 21.379], [26.14, -3.251, 21.416], [16.61, -6.08, 23.743], [15.14, -3.742, 23.743], [13.671, -6.548, 23.743], [19.548, -5.612, 23.743], [18.079, -3.275, 23.743], [22.486, -5.145, 23.743], [21.017, -2.807, 23.743], [25.425, -4.678, 23.743], [23.956, -7.483, 23.743], [28.363, -4.21, 23.743], [26.894, -7.015, 23.743], [15.875, -7.483, 26.073], [14.406, -5.145, 26.073], [12.937, -2.807, 26.073], [18.813, -7.015, 26.073], [17.344, -4.678, 26.073], [21.752, -6.548, 26.073], [20.283, -4.21, 26.073], [24.69, -6.08, 26.073], [23.221, -3.742, 26.073], [27.629, -5.612, 26.073], [26.16, -3.275, 26.073]]}, "run_times": ["search of a film's placings with PET-MAD (140 atoms): 190 s on 16 vCPUs (AMD EPYC).", "r²SCAN+rVV10 relaxation of a slab, 5 runs (44 to 140 atoms): 42 to 561 s each on 16 vCPUs (AMD EPYC).", "r²SCAN+rVV10 levels of a slab (140 atoms): 104 s on 16 vCPUs (Intel Xeon)."]}